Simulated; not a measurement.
{"formula": "Sr2LaSbO6", "space_group": "P2_1/c", "property": "dielectric response", "method": {"name": "r²SCAN perturbation theory, at 0 K", "program": "dft", "known_error": "In our tests against measurements, in r²SCAN, electronic permittivities of main-group and closed-shell compounds were typically 4% too high (65 crystals), and static ones under 20 were 4% off (85, mostly measured at room temperature)."}, "notes": ["The indices and the reflectance, at normal incidence, hold well below the gap and above the vibrations, and the polarisability is by Clausius and Mossotti's relation. A single permittivity is a mean over directions, and the single index and the reflectance follow from the mean electronic permittivity. The principal indices are listed lowest first, and the birefringence is their spread.", "Tensors have x along a and y in the plane of a and b, and a Born tensor is that of the atom at its site's listed position, with a row for each direction of the field. An element's sites are numbered in the structure's order.", "The listed frequencies are harmonic, at Γ and transverse, with each degenerate set given once. Stability away from Γ wasn't calculated.", "The values leave out spin–orbit coupling.", "The remaining notes are on the crystal's structure and ground state.", "The gap in r²SCAN is typically 20 to 30% too narrow, by our tests."], "caution": "The crystal's structure or ground state is in some doubt; see the notes after the results.", "structure": {"cell": {"a": 5.907, "b": 6.055, "c": 10.266, "beta": 124.69}, "sites": [["Sr", "4e", 0.2618, 0.0444, 0.7492], ["La", "2a", 0, 0, 0], ["Sb", "2d", 0.5, 0, 0.5], ["O", "4e", 0.1792, 0.0369, 0.2742], ["O", "4e", 0.2745, 0.6859, 0.0463], ["O", "4e", 0.3758, 0.229, 0.0557]], "relaxed_in": "r²SCAN", "starting_structure": "a calculated one from the Materials Project"}, "values": {"static_permittivity": 17.8, "electronic_permittivity": 3.78, "ionic_permittivity": 14.0, "refractive_index": 1.94, "principal_refractive_indices": [1.933, 1.948, 1.95], "birefringence": 0.017, "reflectance_below_the_gap": 0.103, "electronic_polarisability_Å3_per_formula_unit": 17.3, "static_permittivity_tensor": [[16.4, 0, 0.7], [0, 16.7, 0], [0.7, 0, 20.3]], "electronic_permittivity_tensor": [[3.79, 0, 0.01], [0, 3.8, 0], [0.01, 0, 3.74]], "born_charges_e": [{"site": "Sr", "mean": 2.45, "tensor": [[2.5, -0.1, -0.01], [-0.14, 2.47, 0.02], [-0.01, 0, 2.38]]}, {"site": "La", "mean": 4.27, "tensor": [[4.24, -0.26, 0.38], [0.08, 4.32, 0.12], [-0.21, 0.2, 4.24]]}, {"site": "Sb", "mean": 4.96, "tensor": [[4.91, -0.24, -0.38], [0.15, 5.01, -0.04], [0.28, -0.17, 4.94]]}, {"site": "O1", "mean": -2.36, "tensor": [[-1.97, -0.06, -0.08], [-0.14, -1.78, 0.02], [-0.05, 0.01, -3.32]]}, {"site": "O2", "mean": -2.36, "tensor": [[-2.6, 0.77, 0.02], [0.76, -2.66, 0.1], [0, 0.02, -1.82]]}, {"site": "O3", "mean": -2.35, "tensor": [[-2.5, -0.71, 0.06], [-0.74, -2.7, 0.09], [0.03, 0.14, -1.83]]}], "infrared_active_frequencies_cm-1": [81, 85, 93, 105, 117, 120, 127, 144, 150, 165, 173, 176, 189, 198, 204, 238, 257, 265, 270, 293, 319, 329, 342, 352, 374, 377, 441, 549, 549, 555, 559, 572, 573], "permittivity_that_each_adds": [0.0, 0.46, 0.37, 1.49, 0.16, 0.0, 0.92, 0.72, 0.57, 0.72, 1.84, 1.52, 0.94, 0.0, 0.22, 0.03, 0.03, 0.11, 0.04, 0.22, 0.03, 0.87, 0.8, 0.87, 0.08, 0.02, 0.01, 0.14, 0.1, 0.18, 0.25, 0.08, 0.24], "other_optical_frequencies_cm-1": [102, 109, 112, 121, 133, 143, 157, 176, 186, 195, 235, 261, 347, 367, 391, 392, 395, 425, 506, 517, 517, 645, 689, 699], "highest_polar_longitudinal_frequency_cm-1": 680}, "measured": ["Measured on Sr2LaSbO6 (cubic): static permittivity 13.6 (at 1 MHz)."], "ground_state": {"method": "r²SCAN", "program": "dft", "energy_above_hull_meV_per_atom": 0, "magnetic_order": "none"}, "notes_on_the_results": {"notes": ["Of the 14.0 that the ions add to the mean permittivity, 1.84 comes from the vibration at 173 cm⁻¹ (kinetic energy 49% La, 28% O and 22% Sb), 1.52 from that at 176 cm⁻¹ (61% La and 23% O) and 1.49 from that at 105 cm⁻¹ (44% Sr, 28% Sb and 27% O). The lowest vibration that adds 0.1 or more is at 85 cm⁻¹ (53% La, 26% Sr and 12% O), and adds 0.46. The polar vibrations' mean frequency, weighted by what each adds and taken over inverse squares, is 157 cm⁻¹.", "The lowest optical vibration's kinetic energy is 38% La, 35% Sr, 13% O and 13% Sb, and the highest one's 100% O.", "The structure's symmetry forbids piezoelectricity.", "The remaining notes are on the crystal's structure and ground state.", "Learned potentials relaxed some other structures of this formula and put them higher, and DFT didn't calculate them, so one may still be lower."]}, "run_times": {"this_property": ["r²SCAN DFPT Γ-point phonons, permittivity and Born charges with their ground state (20 atoms, 36 k-points, further k-points of its own for the field's response): 47 s on 16 vCPUs (AMD EPYC)."]}}